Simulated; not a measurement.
{"formula": "LiY2OsO6", "space_group": "P2_1/c", "property": "effective masses", "method": {"name": "r²SCAN without spin–orbit coupling or phonons, as the bare bands' conductivity masses, averaged over each edge's carriers at 300 K", "program": "The DFT code and BoltzTraP2 26.3.1"}, "notes": ["A carrier's mass is the harmonic mean over directions.", "The distance to the next band is the least at one k-point, among the states within 0.1 eV of the edge.", "The masses are averaged over magnetic domains.", "Spin–orbit coupling on its heavy atoms can change the masses markedly.", "The moments are held in their order, which a real crystal may have lost at 300 K. Another order, even of nearly the same energy, can halve or double a heavy mass.", "The remaining notes are on the crystal's structure and ground state.", "A non-collinear magnetic order, of which none was calculated, may be lower.", "With spin–orbit coupling a gap in r²SCAN is usually too narrow, so it needn't be nearer the real one than the gap without.", "The magnetic orders were compared without spin–orbit coupling, which is strong on Os, and can change which is lowest.", "r²SCAN can choose the wrong magnetic order, or give one to a crystal that really has none."], "caution": "Some of these results are doubtful; see the notes after them.", "values": {"electron_mass_mₑ": 4.5, "electron_masses_by_direction_mₑ": {"at 25° from [101]": 3.0, "along b": 5.0, "at 10° from [10−1]": 7.1}, "electron_density_of_states_mass_mₑ": 4.7, "effective_density_of_conduction_states_at_300_K_per_cm3": 2.6e+20, "distance_to_the_next_conduction_band_of_its_spin_eV": 0.02, "hole_mass_mₑ": 3.2, "hole_masses_by_direction_mₑ": {"at 2° from the normal to the ab plane": 2.2, "along b": 3.6, "at 2° from a": 4.4}, "hole_density_of_states_mass_mₑ": 3.1, "effective_density_of_valence_states_at_300_K_per_cm3": 1.4e+20, "distance_to_the_next_valence_band_of_its_spin_eV": 0.12}, "structure": {"cell": {"a": 5.278, "b": 5.688, "c": 9.164, "beta": 124.12}, "sites": [["Li", "2a", 0, 0, 0], ["Y", "4e", 0.2256, 0.0774, 0.7475], ["Os", "2d", 0.5, 0, 0.5], ["O", "4e", 0.1404, 0.1817, 0.4448], ["O", "4e", 0.2623, 0.706, 0.4359], ["O", "4e", 0.3761, 0.0455, 0.2563]], "relaxed_in": "r²SCAN", "starting_structure": "a calculated one from the Open Quantum Materials Database"}, "ground_state": {"method": "r²SCAN", "program": "dft", "energy_above_hull_meV_per_atom": 0, "magnetic_order": "antiferromagnetic"}, "notes_on_the_results": {"notes": ["The gap of these bands, 1.23 eV, is well under HSE06's, 2.45, so their edges may be other states than the real ones, or have other shapes.", "The magnetic cell is twice as large as the crystal's primitive cell. That folds the bands, so the next band can be the same one, brought from another wavevector.", "The remaining notes are on the crystal's structure and ground state.", "The ground state's band edges weren't searched for again with spin–orbit coupling, so its gap with that may be too wide.", "Without a U, the gap in r²SCAN of a compound with moments on an open d shell can be several times too narrow."], "on_the_method": {"known_error": "We have no test on magnets or on bands as narrow as its electrons' and holes', whose masses depend strongly on the functional, and whose real carriers often hop as small polarons."}}, "run_times": {"this_property": ["r²SCAN single point with band energies, 5 runs (40 atoms, 96 k-points, spin-polarised): from 55 s (bands at 61 k-points) to 4.4 min (bands at 274 k-points) on 16 vCPUs, summing to 12 min.", "BoltzTraP2, band interpolation and Boltzmann transport (40 atoms, 24 bands, 335 irreducible k-points): 9 s on 4 vCPUs (AMD EPYC).", "Together these used 3.1 vCPU-hours."]}}